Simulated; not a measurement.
{"formula": "CoPt4", "space_group": "I4/m", "property": "electric field gradients and quadrupole couplings", "method": {"name": "r²SCAN", "program": "dft", "known_error": "These runs use the DFT code's usual PAW data, as the ground state did."}, "notes": ["The gradients are for atoms at rest. Vzz is the tensor's principal value of largest size. A coupling is the size of eQVzz/h, for the isotope's tabulated quadrupole moment Q (Stone, IAEA, INDC(NDS)-0833, 2021).", "Spin–orbit coupling is left out, which can move the gradients at and beside Pt. In our tests it moved some heavy elements' by next to nothing, and Bi's in Bi₂Se₃ by over half.", "We haven't compared a gradient at Pt with measurement, so the known error doesn't cover it.", "The gradients are those of the magnetic state, whose order, uneven filling of the orbitals or slight distortion can give a site a gradient or an asymmetry that the structure's symmetry forbids. Where it makes a site's atoms differ, the largest is given. An NQR line leaves out the hyperfine field of that order, which would split it.", "The remaining notes are on the crystal's structure and ground state.", "r²SCAN puts the magnetic metals Cr, Fe and Co too low in energy beside many of their compounds, so one that has been made can seem unstable, most of all where that element is among its competing phases.", "r²SCAN can give a metal moments that are too large, or that the real one lacks, and can choose the wrong order."], "caution": "Some of these results are doubtful; see the notes after them.", "structure": {"cell": {"a": 6.136, "c": 3.897}, "sites": [["Co", "2a", 0, 0, 0], ["Pt", "8h", 0.2023, 0.3966, 0]], "relaxed_in": "r²SCAN", "starting_structure": "a calculated one from the Alexandria database"}, "values": {"sites": {"Co": {"Vzz_1e21_V_per_m2": 0.51, "asymmetry": 0.0, "isotope": "59Co", "quadrupole_coupling_size_MHz": 5.21, "highest_NQR_line_MHz": 1.12}, "Pt": {"Vzz_1e21_V_per_m2": -2.76, "asymmetry": 0.78, "Vzz_axis": "at right angles to c"}}}, "ground_state": {"method": "r²SCAN", "program": "dft", "energy_above_hull_meV_per_atom": 38, "magnetic_order": "ferromagnetic"}, "notes_on_the_results": {"notes": ["By Löwdin's projections in the DFT code, Pt's d orbitals hold 8.98 electrons, and dxy + dx²−y² − (dxz + dyz)/2 − dz² is +0.01, with z along the axis of Vzz. These counts move charge from anions to cations, so they compare only between sites with like neighbours, and to about 0.03 electron. A positive imbalance makes Vzz more positive, but uneven p orbitals, which aren't counted, often outweigh it.", "The gradient at Pt is what is left of large parts that cancel.", "At Co, a coarser mesh of k-points may change the gradient by up to a quarter, or by 0.04 × 10²¹ V/m² where it is small.", "The remaining notes are on the crystal's structure and ground state.", "Another structure of this formula, one from Alexandria in space group I4/mmm, lies 5 meV per atom below the crystal."]}, "run_times": {"this_property": ["r²SCAN single point with electric field gradients (5 atoms, 5,625 k-points, spin-polarised): 2.0 min on 16 vCPUs (Intel Xeon).", "r²SCAN single point with electric field gradients on a coarser k-mesh as a check (5 atoms, 2,592 k-points, spin-polarised): 4.3 min on 4 vCPUs (Intel Xeon).", "r²SCAN single point (5 atoms, 1,215 k-points, spin-polarised): 80 s on 4 vCPUs (AMD EPYC).", "Together these used 55 vCPU-minutes."]}}